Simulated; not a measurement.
{"formula": "Rb2UCl4F2", "space_group": "C2/m", "property": "electric field gradients and quadrupole couplings", "method": {"name": "r²SCAN+U (U = 1 eV on uranium)", "program": "dft", "known_error": "In our tests on 74 crystals, none a known magnet or with a U, 83 quadrupole couplings lay typically 10% from the measured ones, but small ones can be far off, and in four salts with nearly degenerate d orbitals Fe's Mössbauer splittings were mostly 1.6 to 3 times too large."}, "notes": ["The gradients are for atoms at rest. Vzz is the tensor's principal value of largest size. A coupling is the size of eQVzz/h, for the isotope's tabulated quadrupole moment Q (Stone, IAEA, INDC(NDS)-0833, 2021).", "Spin–orbit coupling is left out, which can move the gradients at and beside U. In our tests it moved some heavy elements' by next to nothing, and Bi's in Bi₂Se₃ by over half.", "The gradients are those of the magnetic state, whose order, uneven filling of the orbitals or slight distortion can give a site a gradient or an asymmetry that the structure's symmetry forbids. Where it makes a site's atoms differ, the largest is given. An NQR line leaves out the hyperfine field of that order, which would split it.", "The remaining notes are on the crystal's structure and ground state.", "The ground state's moments on uranium are the spins alone, without the orbital moments that spin–orbit coupling brings. The real moments on uranium, and their order, may be quite different, or they may vanish.", "In our tests on UO₂, CeO₂ and CeF₃, the gap in r²SCAN+U was about 1 to 3 eV too narrow (against the measured gaps in Chen and Kaltsoyannis, J. Phys. Chem. C 126, 11426, 2022; Lukens et al., Chemical Science, 2023; and Itoh et al., Journal of Luminescence, 2009).", "With spin–orbit coupling a gap in r²SCAN+U is usually too narrow, so it needn't be nearer the real one than the gap without.", "r²SCAN+U can choose the wrong magnetic order, or give one to a crystal that really has none."], "caution": "The crystal's structure or ground state is in some doubt; see the notes after the results.", "values": {"sites": {"Rb": {"Vzz_1e21_V_per_m2": 1.96, "asymmetry": 0.71, "isotope": "87Rb", "quadrupole_coupling_size_MHz": 6.33, "highest_NQR_line_MHz": 3.42}, "U": {"Vzz_1e21_V_per_m2": null}, "Cl": {"Vzz_1e21_V_per_m2": 3.82, "asymmetry": 0.7, "Vzz_axis": "towards a neighbouring U", "isotope": "35Cl", "quadrupole_coupling_size_MHz": 7.56, "highest_NQR_line_MHz": 4.07}, "F": {"Vzz_1e21_V_per_m2": 2.38, "asymmetry": 0.39}}}, "structure": {"cell": {"a": 11.606, "b": 7.66, "c": 5.657, "beta": 99.76}, "sites": [["Rb", "4i", 0.3356, 0, 0.6809], ["U", "2a", 0, 0, 0], ["Cl", "8j", 0.1053, 0.2563, 0.7906], ["F", "4i", 0.1391, 0, 0.2868]], "relaxed_in": "r²SCAN+U (U = 1 eV on uranium)", "starting_structure": "a calculated one from the Alexandria database"}, "ground_state": {"method": "r²SCAN+U", "program": "dft", "energy_above_hull_meV_per_atom": 11, "magnetic_order": "ferromagnetic", "kind_of_order_is_decided_in_this_method": false}, "notes_on_the_results": {"notes": ["In 10²¹ V/m², Vzz comes out as −30.5 (asymmetry 0.37) at U. That isn't given as a value, since the f shell may be partly filled, and this calculation can't be relied on for which of its orbitals are filled.", "By Löwdin's projections, Cl's p orbital along the axis of Vzz holds 1.78 electrons, and the two across it 1.88 each on average. These counts move charge from anions to cations, so they compare only between sites with like neighbours, and to about 0.03 electron. In our tests an imbalance of under 0.2 electron followed the gradient poorly.", "The remaining notes are on the crystal's structure and ground state.", "The magnetic order is undecided, since the lowest states are too close to rank with confidence.", "The gap depends on the order: in r²SCAN+U and on the same k-points, another state, with opposed spins and no net moment, has a gap that is 0.08 eV wider.", "The electrons with a U may settle in several states, and this is the lowest that a search found in this cell."]}, "run_times": {"this_property": ["r²SCAN+U single point with electric field gradients (9 atoms, 180 k-points, spin-polarised): 25 s on 16 vCPUs (Intel Xeon).", "r²SCAN+U single point (9 atoms, 180 k-points, spin-polarised): 53 s on 16 vCPUs (Intel Xeon).", "Together these used 21 vCPU-minutes."]}}